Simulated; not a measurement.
{"formula": "RbK2NaBr4", "space_group": "Cmcm", "property": "relaxed structure and formation energy", "method": {"name": "r²SCAN+rVV10", "program": "dft"}, "notes": ["A learned potential took the relaxation's first steps, and DFT finished it. No distortion of lower symmetry was looked for, except any that an order of spins or orbitals brings, so the crystal may be unstable against one.", "The hull is built from a list of measured and predicted phases of these elements, in the same method. Most of those were relaxed by a learned potential and then loosely by DFT, which in a few left the potential's cell as it was.", "A label such as Br1 counts that element's sites, in the structure's order.", "The formation energy is relative to bcc Rb, bcc K, bcc Na and solid Br₂.", "Our list of phases has no other structure of this formula, so none was compared.", "The gap of a halide in r²SCAN+rVV10 is typically 25 to 35% too narrow, by our tests."], "structure": {"cell": {"a": 4.681, "b": 15.513, "c": 15.697}, "sites": [["Rb", "4c", 0, 0.1257, 0.25], ["K", "8f", 0, 0.37, 0.0492], ["Na", "4c", 0, 0.8615, 0.25], ["Br", "4a", 0, 0, 0], ["Br", "4c", 0, 0.458, 0.25], ["Br", "8f", 0, 0.2617, 0.6231]], "relaxed_in": "r²SCAN+rVV10", "before_relaxation": {"source": "a calculated one from the Alexandria database", "space_group": "Cmcm", "cell": {"a": 4.736, "b": 15.936, "c": 16.41}, "sites": [["Rb", "4c", 0, 0.1245, 0.25], ["K", "8f", 0, 0.3693, 0.0469], ["Na", "4c", 0, 0.8566, 0.25], ["Br", "4a", 0, 0, 0], ["Br", "4c", 0, 0.4542, 0.25], ["Br", "8f", 0, 0.2624, 0.624]]}}, "values": {"formation_energy_eV_per_atom": -1.88, "energy_above_hull_meV_per_atom": 56, "cohesive_energy_eV_per_atom": 3.1, "band_gap_eV": 4.62, "gap_is_direct": true, "least_direct_gap_eV": 4.62, "density_g_per_cm3": 2.95, "volume_Å3_per_atom": 35.62, "magnetic_order": "none", "dimensions_of_bonding": 3, "is_polar": false, "nearest_neighbours_Å": {"Na–Br": 2.76, "K–Br": 3.18, "Rb–Br": 3.5}, "neighbours": {"Rb": "6 Br (2 at 3.50 and 4 at 3.54 Å) [RbBr₆ trigonal prism]", "K": "6 Br (3 at 3.18, 2 at 3.32 and 1 at 3.44 Å) [KBr₆ octahedron, angles 86 to 97°]", "Na": "4 Br (2 at 2.76 and 2 at 2.78 Å) [NaBr₄ tetrahedron, angles 92 to 115°]", "Br1": "4 K at 3.18 Å", "Br2": "2 Na at 2.78 Å (115° apart), 2 K at 3.44 Å and 2 Rb at 3.50 Å", "Br3": "1 Na at 2.76 Å, 3 K (1 at 3.18 and 2 at 3.32 Å) and 2 Rb at 3.54 Å"}, "shortest_distances_of_other_pairs_Å": {"K–Na": 3.93}, "lowest_mixture_of_other_formulas": [{"formula": "KBr", "space_group": "Fm-3m", "share_of_atoms": 0.5, "formation_energy_eV_per_atom": -1.979, "structure_is_from": "the Materials Project"}, {"formula": "NaBr", "space_group": "Fm-3m", "share_of_atoms": 0.25, "formation_energy_eV_per_atom": -1.8, "structure_is_from": "the Materials Project"}, {"formula": "RbBr", "space_group": "Pm-3m", "share_of_atoms": 0.25, "formation_energy_eV_per_atom": -1.985, "structure_is_from": "the Materials Project"}], "energy_above_that_mixture_meV_per_atom": 56}, "notes_on_the_results": {"notes": ["Through its 4 Br, Na shares corners with 2 Na (Na–Br–Na 115°). That count leaves out Rb and K.", "The RbBr in the mixture lies 3 meV per atom below its usual form, which is in space group Fm-3m (COD 9009737).", "No moments survive from a start with parallel spins.", "The band gap is direct, at Γ."], "on_the_method": {"known_error": "On compounds with a large volume per atom in our tests, it missed measured formation enthalpies by 0.06 eV per atom and volumes by 1.7% on average. Its competing phases and elements may have used any of our builds. Put on one zero, their energies agreed within 0.13 meV per atom in nine of ten, but about one magnetic run in fifty ended in another state."}}, "run_times": {"relaxation_and_ground_state": ["The learned potential PET-MAD, first guess at the structure, which DFT may not use (16 atoms): 11 s on 4 vCPUs (AMD EPYC).", "r²SCAN+rVV10 single point (16 atoms, 20 k-points, spin-polarised): 17 s on 4 vCPUs (Intel Xeon).", "r²SCAN+rVV10 relaxation, 2 runs (16 atoms): 9 s (20 k-points, 6 steps) and 13 s (80 k-points, 2 steps) on 16 vCPUs (Intel Xeon).", "r²SCAN+rVV10 single point with band energies (16 atoms, 20 k-points, bands at 28 k-points): 10 s on 16 vCPUs (Intel Xeon).", "r²SCAN+rVV10 single point with band energies (16 atoms, 20 k-points, bands at 4 k-points): 12 s on 4 vCPUs (Intel Xeon).", "Together these used 11 vCPU-minutes."]}}